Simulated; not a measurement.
{"formula": "SnO2", "space_group": "Pbcn", "property": "surface energy and band edges", "of": {"face": "(0 0 1)", "termination": "O, with Sn at 0.87 Å, O at 1.72 Å, O at 2.63 Å, Sn at 3.51 Å, O at 4.38 Å, O at 5.29 Å and Sn at 6.15 Å beneath it as cut"}, "method": {"name": "r²SCAN on a slab, with HSE06 for the band edges that are marked so", "program": "dft", "known_error": "In our tests on ten faces, ionisation energies were on average 0.4 eV off in HSE06 and 0.8 in r²SCAN, and up to 1.1 and 1.7 too low (MgO), and seven faces' affinities 0.3 and 0.4 eV off on average, and up to 0.9 and 1.2; the surface energy is untested."}, "notes": ["The band edges are the crystal's own, and leave out the face's states in the gap.", "The cut breaks 14.7 Sn–O (2.07 Å) bonds per nm², for the two new faces together.", "The slab is bare and stoichiometric. A learned potential (PET-OMat) chose its cut and starting positions, from which r²SCAN relaxed it, with its middle held. A reconstruction may have been missed.", "The values leave out spin–orbit coupling.", "The remaining notes are on the crystal's structure and ground state.", "A real form can lie above another if it is made at high pressure or temperature. DFT can also misrank two forms, as r²SCAN puts rutile above anatase, and hcp Co above bcc.", "The gap of an oxide of Zn, Cd, In or tetravalent Sn in r²SCAN is often half the real one."], "structure": {"cell": {"a": 4.721, "b": 5.758, "c": 15.903}, "sites": [["Sn", "4c", 0, 0.0297, 0.25], ["Sn", "8d", 0.0028, 0.3476, 0.084], ["O", "8d", 0.2082, 0.3745, 0.5294], ["O", "8d", 0.2128, 0.0719, 0.3622], ["O", "8d", 0.2271, 0.3035, 0.1949]], "relaxed_in": "r²SCAN", "starting_structure": "a calculated one from the Materials Project", "slab": {"atoms": 72, "thickness_A": 31.8, "surface_cell": {"a": 4.72, "b": 5.76, "gamma": 90.0}}}, "values": {"surface_energy_J_per_m2": 1.75, "ionisation_energy_eV": 8.17, "electron_affinity_eV": 6.22, "ionisation_energy_hse06_eV": 9.05, "electron_affinity_hse06_eV": 6.03, "gap_at_face_eV": 1.33, "filled_surface_states_above_valence_top_eV": 0.62, "tensile_surface_stress_averaged_over_directions_N_per_m": 2.6, "outer_atoms_move_out_from_slab_middle_A": {"O": 0.03}}, "measured": ["Measured on SnO2 (P42/mnm): electron affinity 4.5 eV.", "Measured on SnO2 (P42/mnm): electron affinity 4.8 eV.", "Measured on SnO2 (P42/mnm): ionisation energy 7.9 eV (valence band maximum relative to vacuum).", "Measured on SnO2 (rutile, P42/mnm): ionisation energy 8.5 eV.", "Measured on SnO2 (P42/mnm): ionisation energy 7.9 eV."], "ground_state": {"method": "r²SCAN", "program": "dft", "energy_above_hull_meV_per_atom": 11, "magnetic_order": "none"}, "notes_on_the_results": {"notes": ["The remaining notes are on the crystal's structure and ground state.", "The crystal lies 11 meV per atom above another structure of this formula, one from the Materials Project in space group P4_2/mnm."]}, "run_times": {"this_property": ["The learned potential PET-OMat, first guess at the structure, which DFT may not use (36 atoms): 14 s on 4 vCPUs (AMD EPYC).", "The learned potential PET-OMat, screening and relaxations of candidate slabs, 4 runs: from 1.8 min (at most 128 atoms, 1 face) to 10 min (at most 128 atoms, 11 faces) on 16 vCPUs (AMD EPYC), summing to 19 min.", "r²SCAN relaxation in a fixed cell, 6 runs (cell with vacuum): from 13 s (36 atoms, 12 k-points, 5 steps) to 2.5 min (180 atoms, 6 k-points, 6 steps) on 16 vCPUs (AMD EPYC), summing to 6.3 min.", "r²SCAN single point, 7 runs (cell with vacuum): from 13 s (36 atoms, 20 k-points) to 1.8 min (180 atoms, 6 k-points) on 16 vCPUs (AMD EPYC), summing to 5.2 min.", "r²SCAN single point, 5 runs: from 20 s (36 atoms, 9 k-points, cell with vacuum) to 43 s (72 atoms, 3 k-points, cell with vacuum) on 4 vCPUs (AMD EPYC), summing to 2.9 min.", "r²SCAN single point with band energies, 3 runs (cell with vacuum): from 54 s (72 atoms, 20 k-points, bands at 28 k-points) to 4.7 min (180 atoms, 6 k-points, bands at 14 k-points) on 16 vCPUs (AMD EPYC), summing to 7.3 min.", "r²SCAN single point with band energies, 2 runs (36 atoms, bands at 1 k-point): 22 s (18 k-points) and 30 s (30 k-points) on 4 vCPUs (AMD EPYC).", "HSE06 single point (36 atoms, 30 k-points): 30 s on 16 vCPUs (AMD EPYC).", "HSE06 single point, 3 runs (cell with vacuum): from 33 s (36 atoms, 9 k-points) to 2.2 min (108 atoms, 2 k-points) on 16 vCPUs (AMD EPYC), summing to 4.2 min.", "Together these used 12 vCPU-hours.", "These runs were for 3 cuts of its faces together."]}}